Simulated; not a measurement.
{"formula": "La2MgNiO6", "space_group": "R-3", "property": "point defect", "of": {"defect": "Cr on Ni's site"}, "method": {"name": "HSE06 supercell at one k-point, with the atoms held where r²SCAN left them after a search in PBEsol, and corrected for its size", "program": "VASP 6.6.1, with our DFT code for the band gap and the permittivities, and pydefect 0.10.1 for the correction", "known_error": "Twelve levels of V to Ni in five semiconductors, none an oxide or halide, lay 0.2 eV too near the valence band on average and up to 0.75."}, "notes": ["Charges from +2 to −2 were calculated, in a supercell of 80 atoms whose images lie 10.8 Å apart. There, at one mean-value k-point, away from Γ, VASP relaxed 23 defect structures with PBEsol, and then, with r²SCAN, the best at each charge that the defect held. A relaxation stops, often at its first step in the second functional, once it is predicted to gain under 4 meV more in the first or 8 meV in the second, and that gain is counted. One that runs out of steps may have up to 50 meV left. The size correction (after Kumagai and Oba) uses a static permittivity of 22 to 27 by axis.", "VASP then ran HSE06 on four of the defect's structures and on the perfect cell, with the atoms held. Those are the states that were stable in r²SCAN or might become so, with any other spin that lay lowest in PBEsol but that neither of the two could hold, and the hybrid hasn't tested any other charge. The valence-band top is the perfect cell's highest level, moved by r²SCAN's step from its k-point to the true top, and the gap of 2.7 eV is HSE06's by our DFT code.", "Only the nearest neighbours are listed, so longer bonds may be left out. The host's Ni may turn high-spin beside a defect, which wasn't sought, so lower states may have been missed.", "In such a compound of Ni, HSE06's gap may be too wide as well as too narrow, and the levels' depths err with it.", "The remaining notes are on the crystal's structure and ground state.", "The gap in r²SCAN is typically 20 to 30% too narrow, by our tests."], "caution": "Some of these results are doubtful; see the notes after them.", "structure": {"cell": {"a": 5.474, "c": 13.174}, "sites": [["La", "6c", 0, 0, 0.2508], ["Mg", "3a", 0, 0, 0], ["Ni", "3b", 0, 0, 0.5], ["O", "18f", 0.0152, 0.4572, 0.2475]], "relaxed_in": "r²SCAN", "starting_structure": "a calculated one from the Materials Project"}, "values": {"host_band_gap_eV": 2.67, "stable_charges": [2, 1, 0, -1], "transition_levels": [{"charges": "+2/+1", "above_valence_band_eV": 0.17, "below_conduction_band_eV": 2.5}, {"charges": "+1/0", "above_valence_band_eV": 0.86, "below_conduction_band_eV": 1.81}, {"charges": "0/-1", "above_valence_band_eV": 2.19, "below_conduction_band_eV": 0.48}]}, "ground_state": {"method": "r²SCAN", "program": "our DFT code", "energy_above_hull_meV_per_atom": 0, "magnetic_order": "none"}, "notes_on_the_results": {"notes": ["As the Fermi level rises through the gap, the defect's charge goes from +2 to +1, then 0, then −1. (+2/+1) lies 0.17 eV above the valence-band top and 2.50 eV below the conduction-band bottom. (+1/0) lies 0.86 eV above the valence-band top and 1.81 eV below the conduction-band bottom. (0/−1) lies 2.19 eV above the valence-band top and 0.48 eV below the conduction-band bottom.", "Counting from the valence-band top, the study from r²SCAN's energies, in the same gap, has (+2/+1) at 0.94 eV; (+1/0) at 1.45 eV; (0/−1) at 2.27 eV.", "At a charge of +2, it has 6 O at 1.82 Å, where Ni had 6 O at 1.87 Å. At a charge of +1, with one unpaired electron and 90% of the atoms' spin on one Cr, it has 6 O at 1.86 Å, where Ni had 6 O at 1.87 Å. At a charge of 0, with two unpaired electrons and 92% of the atoms' spin on one Cr, it has 6 O at 1.88 to 1.93 Å, where Ni had 6 O at 1.87 Å. At a charge of −1, with three unpaired electrons and 91% of the atoms' spin on one Cr, it has 6 O at 1.94 Å, where Ni had 6 O at 1.87 Å.", "At a charge of −1, HSE06 leaves a force of 0.9 eV/Å, net of any in the perfect cell, on an atom, so that state might gain up to some tenths of an eV by relaxing.", "Where Cr has a partly filled d or f shell, its levels are less sure, since its structures and spins come from semilocal functionals, and a hybrid too can misplace such a shell. That near the valence-band top, and at so high a charge, (+2/+1) may not lie in the gap at all, given the error of the correction for the cell's size."]}, "run_times": {"this_property": ["Our DFT code, r²SCAN single point (10 atoms, 98 k-points): 15 s on 4 vCPUs (Intel Xeon).", "Our DFT code, HSE06 single point with band energies (10 atoms, 98 k-points, bands at 1 k-point): 42 s on 16 vCPUs (Intel Xeon).", "Our DFT code, r²SCAN single point with band energies (10 atoms, 162 k-points, bands at 4 k-points): 8 s on 4 vCPUs (Intel Xeon).", "Our DFT code, r²SCAN DFPT Γ-point phonons, permittivity and Born charges with their ground state (10 atoms, 5×5×5 k-mesh, further k-points of its own for the field's response): 14 s on 16 vCPUs (AMD EPYC).", "pydefect, finite-size charge corrections, 24 runs: 2 to 3 s each on 4 vCPUs, summing to 58 s.", "Its runs, timed or not, include those on the perfect crystal, and the semilocal search for the defect's structures."]}}